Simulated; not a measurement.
{"formula": "La2MgFeC", "space_group": "P4/mmm", "property": "relaxed structure and formation energy", "method": {"name": "r²SCAN", "program": "dft", "known_error": "On magnetic metals in our tests, it missed measured formation enthalpies by 0.08 eV per atom and volumes by 2% on average. Its competing phases and elements may have used any of our builds. Put on one zero, their energies agreed within 0.13 meV per atom in nine of ten, but about one magnetic run in fifty ended in another state."}, "notes": ["A learned potential took the relaxation's first steps, and DFT finished it. No distortion of lower symmetry was looked for, except any that an order of spins or orbitals brings, so the crystal may be unstable against one.", "The hull is built from a list of measured and predicted phases of these elements, in the same method. Most of those were relaxed by a learned potential and then loosely by DFT, which in a few left the potential's cell as it was.", "In our tests the cohesive energies of 22 transition metals missed by 0.4 eV per atom on average, and a compound carries its elements' errors in proportion.", "The states at the Fermi level are averaged over about 0.1 eV.", "Our list of phases has no other structure of this formula, so none was compared.", "r²SCAN puts the magnetic metals Cr, Fe and Co too low in energy beside many of their compounds, so one that has been made can seem unstable, most of all where that element is among its competing phases. In our tests, the formation energies of CoSb, Co₂P, Zr₂Co, HfCo₂, FeGe, FeSi and Cr₃Si lay about 0.1 to 0.2 eV per atom above measured ones, but those of Pt's alloys with Cr or Fe (CrPt₃, FePt, FePt₃ and Fe₃Pt) lay about as far below.", "r²SCAN can give a metal moments that are too large, or that the real one lacks, and can choose the wrong order."], "values": {"formation_energy_eV_per_atom": -0.078, "energy_above_hull_meV_per_atom": 92, "cohesive_energy_eV_per_atom": 4.45, "band_gap_eV": 0.0, "states_at_fermi_level_per_eV_per_atom": 0.77, "unenhanced_sommerfeld_coefficient_mJ_per_K2_per_mol_of_atoms": 1.81, "density_g_per_cm3": 5.41, "volume_Å3_per_atom": 22.73, "magnetic_order": "antiferromagnetic", "kind_of_order_is_decided_in_this_method": true, "net_moment_μB_per_formula_unit": 0.0, "dimensions_of_bonding": 3, "is_polar": false, "nearest_neighbours_Å": {"Fe–C": 1.9, "La–C": 2.73, "La–Mg": 3.33}, "neighbours": {"La": "2 C at 2.73 Å (180° apart), 4 Mg at 3.33 Å, 4 Fe at 3.33 Å and 6 La (2 at 3.80 and 4 at 3.87 Å)", "Mg": "8 La at 3.33 Å", "Fe": "2 C at 1.90 Å (180° apart) and 8 La at 3.33 Å", "C": "2 Fe at 1.90 Å (180° apart) and 4 La at 2.73 Å [CFe₂La₄ octahedron]"}, "shortest_distances_of_other_pairs_Å": {"Mg–Mg": 3.8, "Fe–Fe": 3.8, "Mg–Fe": 3.87}, "lowest_mixture_of_other_formulas": [{"formula": "La2C", "space_group": "R-3m", "share_of_atoms": 0.354, "formation_energy_eV_per_atom": -0.223, "structure_is_by_analogy": true}, {"formula": "LaMg2", "space_group": "Fd-3m", "share_of_atoms": 0.3, "formation_energy_eV_per_atom": -0.15, "structure_is_from": "the Materials Project"}, {"formula": "La7Fe4C9", "space_group": "C2/m", "share_of_atoms": 0.182, "formation_energy_eV_per_atom": -0.253, "structure_is_by_analogy": true}, {"formula": "Fe", "share_of_atoms": 0.164}], "energy_above_that_mixture_meV_per_atom": 92}, "structure": {"cell": {"a": 5.47, "c": 3.799}, "sites": [["La", "2e", 0, 0.5, 0.5], ["Mg", "1a", 0, 0, 0], ["Fe", "1c", 0.5, 0.5, 0], ["C", "1d", 0.5, 0.5, 0.5]], "relaxed_in": "r²SCAN", "before_relaxation": {"source": "a calculated one from the Alexandria database", "space_group": "P4/mmm", "cell": {"a": 5.416, "c": 3.738}, "sites": [["La", "2e", 0, 0.5, 0.5], ["Mg", "1a", 0, 0, 0], ["Fe", "1c", 0.5, 0.5, 0], ["C", "1d", 0.5, 0.5, 0.5]]}}, "notes_on_the_results": {"notes": ["The formation energy is relative to double hcp La, hcp Mg, ferromagnetic bcc Fe and graphite."]}, "run_times": {"relaxation_and_ground_state": ["The learned potential PET-OMat, first guess at the structure, which DFT may not use (5 atoms): 9 s on 4 vCPUs (AMD EPYC).", "r²SCAN single point, 16 runs: from 8 s (5 atoms, 350 k-points, light settings) to 39 s (10 atoms, 192 k-points, spin-polarised, light settings) on 4 vCPUs (Intel Xeon), summing to 6.0 min.", "r²SCAN single point (10 atoms, 392 k-points, spin-polarised): 10 s on 16 vCPUs (Intel Xeon).", "r²SCAN relaxation (5 atoms, 350 k-points, spin-polarised, 9 steps): 54 s on 4 vCPUs (Intel Xeon).", "r²SCAN relaxation, 2 runs (10 atoms, spin-polarised, 5 steps): 9 s (192 k-points) and 14 s (245 k-points) on 16 vCPUs.", "r²SCAN single point with band energies (10 atoms, 392 k-points, bands at 100 k-points, spin-polarised): 15 s on 16 vCPUs (Intel Xeon).", "Together these used 41 vCPU-minutes."]}}